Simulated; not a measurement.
{"series": "A free film of hexagonal (P-3m1) La2O3 with (11-20) faces, at its crystal's own lattice, bare", "what_changes": "the thickness", "about": "These values are gathered from the members' own records, and the series may have further members that aren't given here. A pair of members is compared in the methods that have both. The methods disagree on it if two put it in opposite orders, each by more than any stated margin, and it's otherwise too close to tell if one is within that margin. Signs are counted likewise. A percentage is null where the mean size is within the margin. Agreement between methods doesn't show that they're right.", "quantities": [{"quantity": "the mean surface energy of its two faces, in J/m²", "methods_and_checks": ["Single points, in VASP unless another code is named, on r²SCAN+rVV10 structures that the learned potential PET-MAD searched, at 0 K with static nuclei. One-shot HSE06 is HSE06's energy and levels on r²SCAN+rVV10's orbitals, without self-consistency. r²SCAN+rVV10's bare surface energies, as means over Wulff shapes, against 17 measured on oxides, nearly all by calorimetry on powders: 28% off on average (our mark is 25%), and 7 are too large in size; the changes between them are 79% off (mark 50%), and 37 of 49 go the right way. This missed our marks. The measurements disagree too: monoclinic ZrO2 has 3.45 J/m² by its heat of solution (Radha et al., 2009), and 1.93 by that of adsorbing water (Drazin and Castro, 2015). r²SCAN+rVV10's shifts of the outer atoms, against 18 from diffraction on TiO2, Al2O3, MgO and ZnO: 64% off on average (our mark is 40%), and 12 are too large in size; 16 of 18 have the right sign. This missed our marks. A search with twice the effort, from another seed, found a lower form, by over 0.02 J/m², in 0 of 40 bare films that keep their phase. The largest gain was 0.00 J/m², or 0% of their mean surface energy. The records give the forms so found, but a film with no such start may have missed as much."], "members": [{"member": "3 layers", "r²SCAN+rVV10": 1.283, "r²SCAN": 1.106, "PBEsol": 1.059, "LDA": 1.211, "one-shot HSE06": 1.023, "HSE06": 1.024}, {"member": "4 layers", "r²SCAN+rVV10": 1.289, "r²SCAN": 1.107, "PBEsol": 1.052, "LDA": 1.197, "one-shot HSE06": 1.021, "HSE06": 1.021}, {"member": "5 layers", "r²SCAN+rVV10": 1.313, "r²SCAN": 1.127, "PBEsol": 1.072, "LDA": 1.219, "one-shot HSE06": 1.043, "HSE06": 1.043}, {"member": "7 layers", "r²SCAN+rVV10": 1.315, "r²SCAN": 1.126, "PBEsol": 1.073, "LDA": 1.221, "one-shot HSE06": 1.042, "HSE06": 1.042}, {"member": "8 layers", "r²SCAN+rVV10": 1.315, "r²SCAN": 1.126, "PBEsol": 1.072, "LDA": 1.22, "one-shot HSE06": 1.042, "HSE06": 1.042}, {"member": "9 layers", "r²SCAN+rVV10": 1.316, "r²SCAN": 1.126, "PBEsol": 1.073, "LDA": 1.221, "one-shot HSE06": 1.042, "HSE06": 1.042}, {"member": "12 layers", "r²SCAN+rVV10": 1.315, "r²SCAN": 1.125, "PBEsol": 1.07, "LDA": 1.216, "one-shot HSE06": 1.04}], "agreement": {"margin": 0.02, "all methods": {"on_each_member's_sign": {"agree": 7, "disagree": 0}, "on_each_pair's_order": {"agree": 0, "disagree": 0, "too_close_to_tell": 21}}, "r²SCAN against r²SCAN+rVV10": {"on_each_member's_sign": {"agree": 7, "disagree": 0}, "on_each_pair's_order": {"agree": 1, "disagree": 0, "too_close_to_tell": 20}, "mean_difference": -0.186, "mean_absolute_difference_as_percent_of_the_mean_size": 14.2, "mean_absolute_difference_in_changes_between_members_as_percent_of_their_mean_size": null}, "PBEsol against r²SCAN+rVV10": {"on_each_member's_sign": {"agree": 7, "disagree": 0}, "on_each_pair's_order": {"agree": 2, "disagree": 0, "too_close_to_tell": 19}, "mean_difference": -0.239, "mean_absolute_difference_as_percent_of_the_mean_size": 18.3, "mean_absolute_difference_in_changes_between_members_as_percent_of_their_mean_size": null}, "LDA against r²SCAN+rVV10": {"on_each_member's_sign": {"agree": 7, "disagree": 0}, "on_each_pair's_order": {"agree": 4, "disagree": 0, "too_close_to_tell": 17}, "mean_difference": -0.0916, "mean_absolute_difference_as_percent_of_the_mean_size": 7.0, "mean_absolute_difference_in_changes_between_members_as_percent_of_their_mean_size": null}, "one-shot HSE06 against r²SCAN+rVV10": {"on_each_member's_sign": {"agree": 7, "disagree": 0}, "on_each_pair's_order": {"agree": 4, "disagree": 0, "too_close_to_tell": 17}, "mean_difference": -0.27, "mean_absolute_difference_as_percent_of_the_mean_size": 20.7, "mean_absolute_difference_in_changes_between_members_as_percent_of_their_mean_size": null}, "HSE06 against r²SCAN+rVV10": {"on_each_member's_sign": {"agree": 6, "disagree": 0}, "on_each_pair's_order": {"agree": 4, "disagree": 0, "too_close_to_tell": 11}, "mean_difference": -0.269, "mean_absolute_difference_as_percent_of_the_mean_size": 20.6, "mean_absolute_difference_in_changes_between_members_as_percent_of_their_mean_size": null}}}, {"quantity": "the film's energy over the compound's usual crystal, in meV per cation", "methods_and_checks": ["Single points, in VASP unless another code is named, on r²SCAN+rVV10 structures that the learned potential PET-MAD searched, at 0 K with static nuclei. One-shot HSE06 is HSE06's energy and levels on r²SCAN+rVV10's orbitals, without self-consistency. r²SCAN+rVV10's bare surface energies, as means over Wulff shapes, against 17 measured on oxides, nearly all by calorimetry on powders: 28% off on average (our mark is 25%), and 7 are too large in size; the changes between them are 79% off (mark 50%), and 37 of 49 go the right way. This missed our marks. The measurements disagree too: monoclinic ZrO2 has 3.45 J/m² by its heat of solution (Radha et al., 2009), and 1.93 by that of adsorbing water (Drazin and Castro, 2015). r²SCAN+rVV10's shifts of the outer atoms, against 18 from diffraction on TiO2, Al2O3, MgO and ZnO: 64% off on average (our mark is 40%), and 12 are too large in size; 16 of 18 have the right sign. This missed our marks. A search with twice the effort, from another seed, found a lower form, by over 0.02 J/m², in 0 of 40 bare films that keep their phase. The largest gain was 0.00 J/m², or 0% of their mean surface energy. The records give the forms so found, but a film with no such start may have missed as much."], "members": [{"member": "3 layers", "r²SCAN+rVV10": 1103.7, "r²SCAN": 951.8, "PBEsol": 910.6, "LDA": 1041.7, "one-shot HSE06": 880.5, "HSE06": 880.9}, {"member": "4 layers", "r²SCAN+rVV10": 831.6, "r²SCAN": 714.0, "PBEsol": 678.7, "LDA": 772.5, "one-shot HSE06": 658.6, "HSE06": 658.8}, {"member": "5 layers", "r²SCAN+rVV10": 677.8, "r²SCAN": 582.0, "PBEsol": 553.5, "LDA": 629.2, "one-shot HSE06": 538.4, "HSE06": 538.5}, {"member": "7 layers", "r²SCAN+rVV10": 484.8, "r²SCAN": 415.3, "PBEsol": 395.7, "LDA": 450.3, "one-shot HSE06": 384.3, "HSE06": 384.3}, {"member": "8 layers", "r²SCAN+rVV10": 424.3, "r²SCAN": 363.3, "PBEsol": 346.0, "LDA": 393.6, "one-shot HSE06": 336.2, "HSE06": 336.2}, {"member": "9 layers", "r²SCAN+rVV10": 377.3, "r²SCAN": 323.0, "PBEsol": 307.7, "LDA": 350.2, "one-shot HSE06": 298.9, "HSE06": 298.9}, {"member": "12 layers", "r²SCAN+rVV10": 282.7, "r²SCAN": 242.0, "PBEsol": 230.2, "LDA": 261.6, "one-shot HSE06": 223.7}], "agreement": {"margin": 3.0, "all methods": {"on_each_member's_sign": {"agree": 7, "disagree": 0}, "on_each_pair's_order": {"agree": 21, "disagree": 0}}, "r²SCAN against r²SCAN+rVV10": {"on_each_member's_sign": {"agree": 7, "disagree": 0}, "on_each_pair's_order": {"agree": 21, "disagree": 0}, "mean_difference": -84.4, "mean_absolute_difference_as_percent_of_the_mean_size": 14.1, "mean_absolute_difference_in_changes_between_members_as_percent_of_their_mean_size": 13.7}, "PBEsol against r²SCAN+rVV10": {"on_each_member's_sign": {"agree": 7, "disagree": 0}, "on_each_pair's_order": {"agree": 21, "disagree": 0}, "mean_difference": -109.0, "mean_absolute_difference_as_percent_of_the_mean_size": 18.2, "mean_absolute_difference_in_changes_between_members_as_percent_of_their_mean_size": 17.5}, "LDA against r²SCAN+rVV10": {"on_each_member's_sign": {"agree": 7, "disagree": 0}, "on_each_pair's_order": {"agree": 21, "disagree": 0}, "mean_difference": -40.4, "mean_absolute_difference_as_percent_of_the_mean_size": 6.8, "mean_absolute_difference_in_changes_between_members_as_percent_of_their_mean_size": 5.6}, "one-shot HSE06 against r²SCAN+rVV10": {"on_each_member's_sign": {"agree": 7, "disagree": 0}, "on_each_pair's_order": {"agree": 21, "disagree": 0}, "mean_difference": -123.0, "mean_absolute_difference_as_percent_of_the_mean_size": 20.6, "mean_absolute_difference_in_changes_between_members_as_percent_of_their_mean_size": 20.2}, "HSE06 against r²SCAN+rVV10": {"on_each_member's_sign": {"agree": 6, "disagree": 0}, "on_each_pair's_order": {"agree": 15, "disagree": 0}, "mean_difference": -134.0, "mean_absolute_difference_as_percent_of_the_mean_size": 20.6, "mean_absolute_difference_in_changes_between_members_as_percent_of_their_mean_size": 20.1}}}, {"quantity": "the film's gap, in eV", "methods_and_checks": ["Single points, in VASP unless another code is named, on r²SCAN+rVV10 structures that the learned potential PET-MAD searched, at 0 K with static nuclei. One-shot HSE06 is HSE06's energy and levels on r²SCAN+rVV10's orbitals, without self-consistency. The crystals' ionisation energies in HSE06, one-shot or self-consistent, against 9 from photoemission on oxides and GaN: 7% off on average (our mark is 10%), and 3 are too large in size; the changes between them are 71% off (mark 50%), and 24 of 27 go the right way. This missed our marks. A search with twice the effort, from another seed, found a lower form, by over 0.02 J/m², in 0 of 40 bare films that keep their phase. The largest gain was 0.00 J/m², or 0% of their mean surface energy. The records give the forms so found, but a film with no such start may have missed as much. One-shot gaps are wider than self-consistent ones by 10% in TiO2, 32% in CeO2, and within 5% of them in our other compounds that had both."], "members": [{"member": "3 layers", "r²SCAN+rVV10": 3.17, "one-shot HSE06": 3.97, "HSE06": 3.83}, {"member": "4 layers", "r²SCAN+rVV10": 3.17, "one-shot HSE06": 3.96, "HSE06": 3.81}, {"member": "5 layers", "r²SCAN+rVV10": 3.13, "one-shot HSE06": 3.92, "HSE06": 3.77}, {"member": "7 layers", "r²SCAN+rVV10": 3.16, "one-shot HSE06": 3.94, "HSE06": 3.78}, {"member": "8 layers", "r²SCAN+rVV10": 3.17, "one-shot HSE06": 3.95, "HSE06": 3.79}, {"member": "9 layers", "r²SCAN+rVV10": 3.17, "one-shot HSE06": 3.95, "HSE06": 3.8}, {"member": "12 layers", "r²SCAN+rVV10": 3.17, "one-shot HSE06": 3.95}], "agreement": {"margin": 0.05, "all methods": {"on_each_member's_sign": {"agree": 7, "disagree": 0}, "on_each_pair's_order": {"agree": 0, "disagree": 0, "too_close_to_tell": 21}}, "one-shot HSE06 against r²SCAN+rVV10": {"on_each_member's_sign": {"agree": 7, "disagree": 0}, "on_each_pair's_order": {"agree": 0, "disagree": 0, "too_close_to_tell": 21}, "mean_difference": 0.786, "mean_absolute_difference_as_percent_of_the_mean_size": 24.8, "mean_absolute_difference_in_changes_between_members_as_percent_of_their_mean_size": null}, "HSE06 against r²SCAN+rVV10": {"on_each_member's_sign": {"agree": 6, "disagree": 0}, "on_each_pair's_order": {"agree": 0, "disagree": 0, "too_close_to_tell": 15}, "mean_difference": 0.635, "mean_absolute_difference_as_percent_of_the_mean_size": 20.1, "mean_absolute_difference_in_changes_between_members_as_percent_of_their_mean_size": null}}}, {"quantity": "the crystal's ionisation energy through the film's faces, as their mean, in eV", "methods_and_checks": ["Single points, in VASP unless another code is named, on r²SCAN+rVV10 structures that the learned potential PET-MAD searched, at 0 K with static nuclei. One-shot HSE06 is HSE06's energy and levels on r²SCAN+rVV10's orbitals, without self-consistency. The crystals' ionisation energies in HSE06, one-shot or self-consistent, against 9 from photoemission on oxides and GaN: 7% off on average (our mark is 10%), and 3 are too large in size; the changes between them are 71% off (mark 50%), and 24 of 27 go the right way. This missed our marks. A search with twice the effort, from another seed, found a lower form, by over 0.02 J/m², in 0 of 40 bare films that keep their phase. The largest gain was 0.00 J/m², or 0% of their mean surface energy. The records give the forms so found, but a film with no such start may have missed as much. One-shot gaps are wider than self-consistent ones by 10% in TiO2, 32% in CeO2, and within 5% of them in our other compounds that had both."], "members": [{"member": "3 layers", "r²SCAN+rVV10": 4.47, "one-shot HSE06": 5.18, "HSE06": 5.06}, {"member": "4 layers", "r²SCAN+rVV10": 4.3, "one-shot HSE06": 5.01, "HSE06": 4.87}, {"member": "5 layers", "r²SCAN+rVV10": 4.39, "one-shot HSE06": 5.1, "HSE06": 4.96}, {"member": "7 layers", "r²SCAN+rVV10": 4.38, "one-shot HSE06": 5.09, "HSE06": 4.94}, {"member": "8 layers", "r²SCAN+rVV10": 4.38, "one-shot HSE06": 5.09, "HSE06": 4.94}, {"member": "9 layers", "r²SCAN+rVV10": 4.37, "one-shot HSE06": 5.08, "HSE06": 4.93}, {"member": "12 layers", "r²SCAN+rVV10": 4.36, "one-shot HSE06": 5.07}], "agreement": {"margin": 0.05, "all methods": {"on_each_member's_sign": {"agree": 7, "disagree": 0}, "on_each_pair's_order": {"agree": 11, "disagree": 0, "too_close_to_tell": 10}}, "one-shot HSE06 against r²SCAN+rVV10": {"on_each_member's_sign": {"agree": 7, "disagree": 0}, "on_each_pair's_order": {"agree": 11, "disagree": 0, "too_close_to_tell": 10}, "mean_difference": 0.71, "mean_absolute_difference_as_percent_of_the_mean_size": 16.2, "mean_absolute_difference_in_changes_between_members_as_percent_of_their_mean_size": 0.0}, "HSE06 against r²SCAN+rVV10": {"on_each_member's_sign": {"agree": 6, "disagree": 0}, "on_each_pair's_order": {"agree": 9, "disagree": 0, "too_close_to_tell": 6}, "mean_difference": 0.568, "mean_absolute_difference_as_percent_of_the_mean_size": 13.0, "mean_absolute_difference_in_changes_between_members_as_percent_of_their_mean_size": 20.9}}}, {"quantity": "the mean surface stress, in N/m", "methods_and_checks": ["Single points, in VASP unless another code is named, on r²SCAN+rVV10 structures that the learned potential PET-MAD searched, at 0 K with static nuclei. One-shot HSE06 is HSE06's energy and levels on r²SCAN+rVV10's orbitals, without self-consistency. It hasn't been checked against measurements. A search with twice the effort, from another seed, found a lower form, by over 0.02 J/m², in 0 of 40 bare films that keep their phase. The largest gain was 0.00 J/m², or 0% of their mean surface energy. The records give the forms so found, but a film with no such start may have missed as much."], "members": [{"member": "3 layers", "r²SCAN+rVV10": 0.83}, {"member": "4 layers", "r²SCAN+rVV10": 0.47}, {"member": "5 layers", "r²SCAN+rVV10": 0.58}, {"member": "7 layers", "r²SCAN+rVV10": 0.64}, {"member": "8 layers", "r²SCAN+rVV10": 0.61}, {"member": "9 layers", "r²SCAN+rVV10": 0.64}, {"member": "12 layers", "r²SCAN+rVV10": 0.58}]}]}